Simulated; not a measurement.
{"formula": "Ag3Au7Al2", "space_group": "P-1", "property": "orbital make-up of the electronic states", "method": {"name": "r²SCAN, with Löwdin's projections of the states", "program": "our DFT code", "known_error": "In our tests on 61 crystals, our DFT code and VASP agreed within 0.05 eV on a centre and 1 point on a share nine times in ten, but another choice of orbitals often changes a share by 10 to 60% of itself, and typically moves a centre by 0.1 eV, or by 0.3 for an early metal's d and 0.7 for a metal's p."}, "notes": ["Our DFT code projects the states on free atoms' orbitals, made orthogonal by Löwdin's method, and our own script averages over energy, so counts and shares are approximate.", "A shell's centre is the mean energy of the middle 80% of its filled states, over all its element's atoms, and its marks are the means around their 10% and 90% points. Its count includes its share of the bonds, so a formally empty shell has one too.", "Energies are from the Fermi level, and states are counted down to −12 eV, or −17 for Al 3p. A shell may have gaps between its marks, so its centre is a mean and needn't be a level. Weight in a distant band can pull a mark far out, and the centre too.", "Densities of states are of both spins, and are converged to about 5%, except beside narrow peaks and in dips. Those at the Fermi level are averaged over about 0.1 eV, so beside a steep edge they take in its tail.", "These states are calculated without spin–orbit coupling, which would split Au 5d."], "caution": "Some of these results are doubtful; see the notes after them.", "structure": {"cell": {"a": 4.925, "b": 5.15, "c": 9.352, "alpha": 83.97, "beta": 83.22, "gamma": 68.74}, "sites": [["Ag", "1a", 0, 0, 0], ["Ag", "2i", 0.047, 0.0464, 0.6704], ["Au", "1e", 0.5, 0.5, 0], ["Au", "2i", 0.0426, 0.5224, 0.8203], ["Au", "2i", 0.5024, 0.2384, 0.5441], ["Au", "2i", 0.4688, 0.9831, 0.1628], ["Al", "2i", 0.4398, 0.4329, 0.2824]], "relaxed_in": "r²SCAN", "starting_structure": "a calculated one from the Alexandria database"}, "values": {"filled_shells": {"Ag 4d": {"electrons_per_atom": 9.9, "centre_eV": -4.59, "lower_mark_eV": -6.1, "upper_mark_eV": -3.1}, "Au 5d": {"electrons_per_atom": 9.7, "centre_eV": -4.77, "lower_mark_eV": -6.5, "upper_mark_eV": -3.0}, "Al 3p": {"electrons_per_atom": 2.5, "centre_eV": -4.07, "lower_mark_eV": -7.3, "upper_mark_eV": -0.6}}, "states_at_the_fermi_level_per_eV_per_atom": 0.28, "mean_states_per_eV_per_atom_in_ranges_from_the_fermi_level": {"−1.5 to 0 eV": 0.27, "−0.3 to 0 eV": 0.26, "0 to 0.3 eV": 0.28, "0 to 1.5 eV": 0.28}, "shares_at_the_fermi_level_percent": {"Al 3p": 25, "Au 5d": 17, "Ag 4d": 4, "the rest": 54}, "states_at_the_fermi_level_per_eV_per_atom_of_its_element": {"Ag 4d": 0.044, "Au 5d": 0.08, "Al 3p": 0.41}}, "ground_state": {"method": "r²SCAN", "program": "our DFT code", "energy_above_hull_meV_per_atom": 59, "magnetic_order": "none"}, "notes_on_the_results": {"notes": ["Within 1.5 eV of the Fermi level the density of states, per eV and atom and averaged over about 0.1 eV, is highest (0.30) at −1.05 eV. Within 1.5 eV of the Fermi level it is lowest (0.24) at the upper end of that range.", "The rest of the states lies in shells that aren't named, such as most elements' outer s, or in no orbital, as between the atoms. At the Fermi level it is so large that the named shells are a poor description. Most metals' empty p shells aren't projected on, so their neighbours' counts and shares take in part of that weight."]}, "run_times": {"this_property": ["Our DFT code, r²SCAN single point with density of states (12 atoms, 256 k-points, 1,372-point k-mesh for the density of states): 2.6 min on 16 vCPUs (Intel Xeon)."]}}